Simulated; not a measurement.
{"formula": "SrSnV2O8", "space_group": "C2/c", "property": "point defect", "of": {"defect": "Sb on Sn's site"}, "method": {"name": "HSE06 supercell at one k-point, with the atoms held where r²SCAN left them after a search in PBEsol, and corrected for its size", "program": "VASP 6.6.1, with our DFT code for the band gap and the permittivities, and pydefect 0.10.1 for the correction"}, "notes": ["Charges from +1 to −1 were calculated, in a supercell of 96 atoms whose images lie 10.3 Å apart. There, at one mean-value k-point, away from Γ, VASP relaxed eleven defect structures with PBEsol, and then, with r²SCAN, the best at each charge that the defect held. A relaxation stops, often at its first step in the second functional, once it is predicted to gain under 4 meV more in the first or 8 meV in the second, and that gain is counted. One that runs out of steps may have up to 50 meV left. The size correction (after Kumagai and Oba) uses a static permittivity of 7.3 to 10.4 by axis.", "VASP then ran HSE06 on three of the defect's structures and on the perfect cell, with the atoms held. Those are the states that were stable in r²SCAN or might become so, and the hybrid hasn't tested any other charge. The valence-band top is the perfect cell's highest level, moved by r²SCAN's step from its k-point to the true top, and the gap of 4.9 eV is HSE06's by our DFT code. These values leave out spin–orbit coupling, which hardly changes the ground state's gap.", "Only the nearest neighbours are listed, so longer bonds may be left out.", "In such a compound of V, HSE06's gap may be too wide as well as too narrow, and the levels' depths err with it.", "The remaining notes are on the crystal's structure and ground state.", "In our tests on thirteen oxides of pentavalent V, the gap in r²SCAN was from 13% narrower than the measured one to 30% wider, and more often wider."], "caution": "Some of these results are doubtful; see the notes after them.", "values": {"host_band_gap_eV": 4.86, "stable_charges": null, "transition_levels": [{"charges": "+1/-1", "above_valence_band_eV": null, "below_conduction_band_eV": null}]}, "structure": {"cell": {"a": 16.718, "b": 5.669, "c": 8.583, "beta": 118.91}, "sites": [["Sr", "4e", 0, 0.6724, 0.25], ["Sn", "4c", 0.25, 0.25, 0], ["V", "8f", 0.1404, 0.2327, 0.2611], ["O", "8f", 0.0396, 0.2804, 0.087], ["O", "8f", 0.1375, 0.0408, 0.8557], ["O", "8f", 0.1589, 0.4722, 0.4033], ["O", "8f", 0.2254, 0.2254, 0.2083]], "relaxed_in": "r²SCAN", "starting_structure": "a guess, made by putting other elements into another crystal's structure, and relaxing or resizing it with learned potentials"}, "ground_state": {"method": "r²SCAN", "program": "our DFT code", "energy_above_hull_meV_per_atom": 0, "magnetic_order": "none"}, "notes_on_the_results": {"notes": ["The study in r²SCAN has these doubts. At a charge of −1, but for the move of the conduction-band bottom to HSE06's, electrons are bound hardly more deeply than in the perfect crystal, if at all, and may lie on the host. So that charge isn't counted. Whether a charge more negative than +1 is stable isn't known, since that turns on an energy that this method can't give. The hybrid ran only on its structures, so a level beside a charge of −1 isn't settled here either.", "As the Fermi level rises through the gap, the defect's charge seems to go from +1 to −1. (+1/−1) isn't settled, and came out 3.82 eV above the valence-band top and 1.04 eV below the conduction-band bottom. It takes more than one electron at once (negative U), and there the charge 0 lies 0.18 eV higher.", "Counting from the valence-band top, the study from r²SCAN's energies, in the same gap, has (+1/−1) at 3.73 eV. Not all of that study's levels are settled.", "At a charge of +1, it has 6 O at 1.98 Å, where Sn had 6 O at 2.02 to 2.07 Å. At a charge of −1, it has 6 O at 2.14 to 2.37 Å, where Sn had 6 O at 2.02 to 2.07 Å."], "on_the_method": {"known_error": "Twenty donors' levels were 0.13 eV from measured ones on average, but the eight deeper than 0.1 eV were 0.3 off and the worst 1.2."}}, "run_times": {"this_property": ["Our DFT code, HSE06 single point with band energies (24 atoms, 16 k-points, bands at 2 k-points): 61 s on 16 vCPUs (Intel Xeon).", "Our DFT code, r²SCAN single point with band energies (24 atoms, 60 k-points, bands at 4 k-points): 9 s on 16 vCPUs (Intel Xeon).", "Our DFT code, r²SCAN DFPT Γ-point phonons, permittivity and Born charges with their ground state (24 atoms, 24 k-points, further k-points of its own for the field's response): 54 s on 16 vCPUs (Intel Xeon).", "pydefect, finite-size charge corrections, 12 runs: 2 to 4 s each on 4 vCPUs, summing to 28 s.", "Its runs, timed or not, include those on the perfect crystal, and the semilocal search for the defect's structures."]}}